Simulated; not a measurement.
{"formula": "OsCl2F2", "space_group": "Cmmm", "property": "altermagnetism and spin splitting", "method": {"name": "r²SCAN+rVV10", "program": "dft", "known_error": "Its classing of a given order agreed with a second analysis for all 137 antiferromagnets in our tests, so it is as sure as the calculated order and structure."}, "notes": ["In the calculated order, spins are opposed in all of the Os–Os pairs at 3.55 Å and in none at 4.97 Å. The real crystal's pattern can be another.", "The values leave out spin–orbit coupling.", "The remaining notes are on the crystal's structure and ground state.", "Without a U, the gap in r²SCAN+rVV10 of a compound with moments on an open d shell can be several times too narrow.", "The magnetic orders were compared without spin–orbit coupling, which is strong on Os, and can change which is lowest.", "r²SCAN+rVV10 can choose the wrong magnetic order, or give one to a crystal that really has none."], "caution": "The crystal's structure or ground state is in some doubt; see the notes after the results.", "values": {"is_altermagnet": false, "largest_spin_moment_within_a_sphere_μB": 0.9}, "structure": {"cell": {"a": 7.301, "b": 6.735, "c": 3.548}, "sites": [["Os", "2a", 0, 0, 0], ["Cl", "4j", 0, 0.2304, 0.5], ["F", "4g", 0.2583, 0, 0]], "relaxed_in": "r²SCAN+rVV10", "starting_structure": "a calculated one, made by putting other elements into a structure from the Materials Project or the Crystallography Open Database and relaxing it with the learned potential PET-OMat"}, "ground_state": {"method": "r²SCAN+rVV10", "program": "dft", "energy_above_hull_meV_per_atom": 0, "magnetic_order": "antiferromagnetic"}, "notes_on_the_results": {"notes": ["It isn't an altermagnet, since a translation takes one spin's atoms to the other's, which makes the two spins' bands the same at every k-point. None of the orders that were searched is one.", "The remaining notes are on the crystal's structure and ground state.", "The crystal's relaxation moved far from the starting structure.", "By the formula's charges, its Os has four 5d electrons, and in an octahedron spin–orbit coupling usually leaves such an ion with no moment (J = 0). So the real crystal may well have no moments on Os, and no order of them. In our tests K₂OsBr₆ and Ba₂YIrO₆ kept their moments even with the coupling, though both are really non-magnetic (Warzanowski et al., doi:10.1103/PhysRevB.108.125120, 2023; and Hammerath et al., arXiv:1707.06027, 2017)."]}}